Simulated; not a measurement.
{"formula": "Cu2CdSnSe4", "space_group": "I-42m", "property": "relaxed structure and ground state", "method": {"name": "optB86b-vdW", "program": "VASP 6.6.1", "in_general": "The crystal is relaxed with density functional theory in VASP, a plane-wave PAW code, using optB86b-vdW, a nonlocal van der Waals functional, with spin. DFT starts from a learned potential's guess (PET-MAD or PET-OMat) where that lies near the starting structure, and from the starting structure too where the guess goes far. A few collinear magnetic orders are tried wherever a moment survives, and the relaxation keeps the starting symmetry unless such an order lowers it. All this is at 0 K, for perfectly ordered crystals, without zero-point energy, spin–orbit coupling or a Hubbard U. VASP gives the energies, forces and stresses, and our own optimiser moves the atoms and the cell, with the stress corrected for the finite cutoff."}, "structure": {"cell": {"a": 5.87, "c": 11.509}, "sites": [["Cu", "4d", 0, 0.5, 0.25], ["Cd", "2a", 0, 0, 0], ["Sn", "2b", 0, 0, 0.5], ["Se", "8i", 0.2458, 0.2458, 0.3585]], "relaxed_in": "optB86b-vdW", "starting_structure": "a measured one from the Crystallography Open Database", "before_relaxation": {"space_group": "I-42m", "cell": {"a": 5.834, "c": 11.404}, "sites": [["Cu", "4d", 0, 0.5, 0.25], ["Cd", "2a", 0, 0, 0], ["Sn", "2b", 0, 0, 0.5], ["Se", "8i", 0.2379, 0.2379, 0.3624]]}}, "values": {"volume_Å3_per_atom": 24.79, "density_g_per_cm3": 5.64, "formation_energy_eV_per_atom": -0.331, "band_gap_eV": 0.0, "magnetic_order": "none"}, "measured": ["Measured at an unlisted temperature: a = 5.834 Å and c = 11.404 Å (Olekseyuk et al., Journal of Alloys and Compounds 340, 141, 2002; COD 1531985). The relaxed volume is 2.2% larger. In the measured cell, the relaxed fractional coordinates put every atom within 0.08 Å of its measured place."], "notes_on_the_results": {"notes": ["Relaxed Cu₂CdSnSe₄: space group I-42m, 8 atoms in the primitive cell, 24.79 Å³ per atom, 5.64 g/cm³", "Neighbours: Cu has 4 Se at 2.42 Å [CuSe₄ tetrahedron, angles 105 to 118°]. Cd has 4 Se at 2.67 Å [CdSe₄ tetrahedron, angles 105 to 112°]. Sn has 4 Se at 2.61 Å [SnSe₄ tetrahedron, angles 103 to 113°]. Se has 2 Cu at 2.42 Å, 1 Sn at 2.61 Å and 1 Cd at 2.67 Å.", "Formation energy: −0.331 eV per atom, from fcc Cu (space group Fm-3m), hcp Cd (space group P6_3/mmc), white Sn (space group I4_1/amd; optB86b-vdW puts this form 23 meV per atom lower than grey Sn) and trigonal Se (space group P3_121).", "Magnetism: no moments. No lower state came from starting with parallel spins.", "Band gap (optB86b-vdW): none, or under 0.05 eV, as the valence and conduction bands touch or nearly do. The density of states at the Fermi level, averaged over about 0.1 eV, is under 0.02 per eV per atom."]}, "run_times": {"this_calculation": ["VASP, optB86b-vdW single point, 4 runs (8 atoms): from 37 s (3×3×3 k-mesh, spin-polarised, light settings) to 67 s (147 k-points, spin-polarised, light settings) on 16 vCPUs, summing to 3.5 min.", "The learned potential PET-OMat, finite-difference Hessian to precondition DFT's relaxation (8 atoms): 10 s on 4 vCPUs (AMD EPYC).", "VASP, optB86b-vdW relaxation (8 atoms, 5×5×5 k-mesh, 3 steps): 1.9 min on 16 vCPUs (Intel Xeon).", "VASP, optB86b-vdW single point with band energies (8 atoms, 245 k-points, bands at 256 k-points): 3.8 min on 16 vCPUs (AMD EPYC).", "Together these used 2.4 vCPU-hours."]}}